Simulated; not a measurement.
{"formula": "Na5Hf2F13", "space_group": "C2/m", "property": "point defect", "of": {"defect": "Mg on Na's site", "site": ["Na", "4i", 0.164, 0, 0.4278]}, "method": {"name": "HSE06 supercell at one k-point, with the atoms held where r²SCAN left them after a search in PBEsol, and corrected for its size", "program": "VASP 6.6.1, with our DFT code for the band gap and the permittivities, and pydefect 0.10.1 for the correction"}, "notes": ["VASP then ran HSE06 on four of the defect's structures and on the perfect cell, with the atoms held. Those are the states that were stable in r²SCAN or might become so, and the hybrid hasn't tested any other charge. The valence-band top is the perfect cell's highest level, moved by r²SCAN's step from its k-point to the true top, and the gap of 9.0 eV is HSE06's by our DFT code. These values leave out spin–orbit coupling, which hardly changes the ground state's gap.", "This Mg has its usual valence at a charge of +1, so at −1 the last electrons may be trapped on the host's atoms beside it, or lie in its own 3s shell. Only the nearest neighbours are listed, so longer bonds may be left out.", "The remaining notes are on the crystal's structure and ground state.", "The gap of a halide in r²SCAN is typically 25 to 35% too narrow, by our tests."], "caution": "Some of these results are doubtful; see the notes after them.", "values": {"host_band_gap_eV": 9.02, "stable_charges": null, "transition_levels": [{"charges": "+1/-1", "above_valence_band_eV": null, "below_conduction_band_eV": null}]}, "structure": {"cell": {"a": 11.526, "b": 5.476, "c": 8.376, "beta": 97.25}, "sites": [["Na", "2a", 0, 0, 0], ["Na", "4i", 0.164, 0, 0.4278], ["Na", "4i", 0.2777, 0, 0.8456], ["Hf", "4i", 0.4268, 0, 0.2558], ["F", "2d", 0, 0.5, 0.5], ["F", "8j", 0.0619, 0.2618, 0.2498], ["F", "8j", 0.1337, 0.2741, 0.9303], ["F", "8j", 0.1814, 0.2624, 0.6429]], "relaxed_in": "r²SCAN", "starting_structure": "a measured one from the Crystallography Open Database"}, "ground_state": {"method": "r²SCAN", "program": "our DFT code", "energy_above_hull_meV_per_atom": 0, "magnetic_order": "none"}, "notes_on_the_results": {"notes": ["Charges from +1 to −3 were calculated, in a supercell of 60 atoms whose images lie 9.9 Å apart. There, at one mean-value k-point, away from Γ, VASP relaxed 22 defect structures with PBEsol, and then, with r²SCAN, the best at each charge that the defect held. A relaxation stops, often at its first step in the second functional, once it is predicted to gain under 4 meV more in the first or 8 meV in the second, and that gain is counted. One that runs out of steps may have up to 50 meV left. The size correction (after Kumagai and Oba) uses a static permittivity of 5.8 to 6.8 by axis. Of three sites it is on the one that is lowest at a charge of +1, by 0.02 and 0.30 eV in PBEsol. Its other charges were started only there, and on another site its levels may differ.", "As the Fermi level rises through the gap, the defect's charge seems to go from +1 to −1. (+1/−1) isn't settled: at a charge of 0, the study in r²SCAN, with self-interaction taken out, traps its electron, and the hybrid binds it less than that study does, and by under 0.6 eV if at all, on a structure from that study. Whatever that state's energy, the charges +1 and −1 cross 8.15 eV above the valence-band top and 0.87 eV below the conduction-band bottom, so the donor level is at least that deep. The charge of −1 may not be stable at all, since the state at a charge of 0 may lie lower.", "Counting from the valence-band top, the study from r²SCAN's energies, in the same gap, has (+1/0) at 6.92 eV. That study's energy at a charge of 0 isn't plain r²SCAN's, whose self-interaction tends to spread a carrier. The trapped electron's energy is taken from its orbital, as calculated in the same structure without that carrier.", "At a charge of +1, it has 6 F at 2.02 to 2.12 Å, where Na had 6 F at 2.28 to 2.34 Å. At a charge of −1, it has 4 F at 2.03 to 2.30 Å, where Na had 6 F at 2.28 to 2.34 Å (of which 2 F are now 3.21 to 3.62 Å away), and one F atom has moved 1.4 Å away from the defect's site.", "With self-interaction taken out, the study in r²SCAN traps an electron 2.11 eV from the conduction-band bottom, at a charge of 0. Methods can differ by half an eV or more on such a carrier, even on one structure.", "These further numbers aren't settled. A state at a charge of 0 isn't counted, since a carrier is bound less than in r²SCAN with its self-interaction taken out. If it is counted, then by HSE06's own states, at +1, 0, −1 and −2, the metastable (+1/0) lies 0.44 eV below the conduction-band bottom.", "No starting structure put a second electron into the first one's distortion, so a state with two may lie lower than any here, which would deepen its level or add one.", "HSE06 often makes so wide a gap too narrow, by a few tenths of an eV or, in the widest, by over 2 eV, so levels may lie further from one edge or both than is given, and one just inside the true gap may be missed."], "on_the_method": {"known_error": "Twenty donors' levels were 0.13 eV from measured ones on average, but the eight deeper than 0.1 eV were 0.3 off and the worst 1.2."}}, "run_times": {"this_property": ["Our DFT code, r²SCAN single point (20 atoms, 36 k-points): 10 s on 4 vCPUs (Intel Xeon).", "Our DFT code, HSE06 single point with band energies (20 atoms, 30 k-points, bands at 2 k-points): 86 s on 16 vCPUs (Intel Xeon).", "Our DFT code, r²SCAN single point with band energies (20 atoms, 72 k-points, bands at 4 k-points): 13 s on 4 vCPUs (Intel Xeon).", "Our DFT code, r²SCAN DFPT Γ-point phonons, permittivity and Born charges with their ground state (20 atoms, 36 k-points, further k-points of its own for the field's response): 45 s on 16 vCPUs (Intel Xeon).", "pydefect, finite-size charge corrections, 34 runs: 1 to 3 s each on 4 vCPUs (AMD EPYC), summing to 71 s.", "Its runs, timed or not, include those on the perfect crystal, and the semilocal search for the defect's structures."]}}